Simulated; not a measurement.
{"formula": "Ti2SnC", "space_group": "P6_3/mmc", "property": "the elastic constants, and the bulk, shear and Young's moduli", "method": {"name": "small strains, starting from the crystal as relaxed in r²SCAN", "program": "our DFT code", "run_in": "r²SCAN", "as_run": ["Our DFT code strained the relaxed crystal, in r²SCAN."], "in_general": "The cell is strained slightly along each independent direction, its atoms are relaxed, and the elastic constants are read from the stresses, in the ground state's own method and magnetic order. The moduli are Hill's means for a dense polycrystal at 0 K. They say how a perfect crystal gives at first, and nothing of when it yields or breaks. Our DFT code, VASP or ABINIT gives the forces and stresses, and our own scripts fit the constants to them. Outside our DFT code they also relax the atoms, and they correct VASP's stress for its cutoff."}, "notes": ["Our DFT code strained the relaxed crystal, in r²SCAN."], "values": {"bulk_modulus_in_GPa": 146, "shear_modulus_in_GPa": 100, "Young's_modulus_in_GPa": 245}, "structure": {"cell": {"a": 3.163, "c": 13.737}, "sites": [["Ti", "4f", "1/3", "2/3", 0.5809], ["Sn", "2c", "1/3", "2/3", 0.25], ["C", "2a", 0, 0, 0]], "relaxed_in": "r²SCAN", "starting_structure": "a calculated one from the Materials Project"}, "notes_on_the_results": {"notes": ["Elastic constants in GPa (atoms relaxed under strains of about 2%, x along a and y in the plane of a and b): C₁₁ = 280, C₁₂ = 86.8, C₁₃ = 75.6, C₃₃ = 280, C₄₄ = 102.", "A polycrystal, by Hill's mean: bulk modulus 146 GPa, shear modulus 100 GPa, Young's modulus 245 GPa, Poisson's ratio 0.22."]}, "run_times": {"this_calculation": ["Our DFT code, r²SCAN relaxation in a fixed cell for the elastic constants, 2 runs (8 atoms, 2,205 k-points, 3 steps): 44 to 59 s each on 4 vCPUs.", "Our DFT code, r²SCAN relaxation in a fixed cell for the elastic constants, 2 runs (8 atoms, 2,205 k-points, 5 steps): 71 to 91 s each on 16 vCPUs (AMD EPYC).", "Together these used 50 vCPU-minutes."]}}